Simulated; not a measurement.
{"formula": "WCrRh6", "space_group": "P-6m2", "property": "altermagnetism and spin splitting", "method": {"name": "r²SCAN", "program": "dft", "known_error": "Its classing of a given order agreed with a second analysis for all 137 antiferromagnets in our tests, so it is as sure as the calculated order and structure."}, "notes": ["In the calculated order, spins are opposed in all of the Cr–Cr pairs at 4.32 Å and in none at 5.44 Å. The real crystal's pattern can be another.", "The values leave out spin–orbit coupling.", "The remaining notes are on the crystal's structure and ground state.", "r²SCAN puts the magnetic metals Cr, Fe and Co too low in energy beside many of their compounds, so one that has been made can seem unstable, most of all where that element is among its competing phases.", "r²SCAN can give a metal moments that are too large, or that the real one lacks, and can choose the wrong order."], "structure": {"cell": {"a": 5.438, "c": 4.315}, "sites": [["W", "1a", 0, 0, 0], ["Cr", "1d", "1/3", "2/3", 0.5], ["Rh", "3j", 0.4982, 0.5018, 0], ["Rh", "3k", 0.8327, 0.1673, 0.5]], "relaxed_in": "r²SCAN", "starting_structure": "a calculated one from the Open Quantum Materials Database"}, "values": {"is_altermagnet": false, "largest_spin_moment_within_a_sphere_μB": 2.67}, "ground_state": {"method": "r²SCAN", "program": "dft", "energy_above_hull_meV_per_atom": 9, "magnetic_order": "antiferromagnetic"}, "notes_on_the_results": {"notes": ["It isn't an altermagnet, since a translation takes one spin's atoms to the other's, which makes the two spins' bands the same at every k-point. None of the orders that were searched is one."]}}